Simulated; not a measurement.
{"title": "H• breaking the last Si–Si back bond of (*Si)SiHF₂, on Si(111), with one H on each top Si atom", "sort": "a radical's attack on the last back bond", "process": "chemical etching, by neutral molecules or atoms in a vacuum, with no ions, light or solvent", "equation": "(*Si)SiHF₂ + H(g) → *Si• + SiH₂F₂(g)", "notation": "A star marks an atom that is bound to the rest of the solid, a dot a dangling bond, and (g) one molecule or atom in the gas.", "surface": "Si(111), with one H on each top Si atom. In place of one H, a further Si atom with H, F and F was bound to the surface.", "molecules": ["H, hydrogen atom"], "series": [{"series": "A radical breaks one of a surface atom's bonds (the etchant: H; the surface: Si(111), with one H on each top Si atom; the site: 1; the bond: to *Si (a back bond); the atom's bonds to the solid: 1; the atom that the radical attacks: the reacting one; the added atom: Si)", "what_changes": "the atom's end groups", "here": "HF₂"}], "method": {"slab": "The slab was cut from the bulk crystal, with 3 bilayers and an H-capped back. The lowest bilayer and its H are held. For this record DFT relaxed all but the 27 held atoms of the slab's 75 (Si₅₅H₁₈F₂), in a periodic cell of 11.53 by 11.53 Å at 120° (1.15 nm²) that is 27.5 Å high.", "dft": "Plane-wave PAW DFT, with a cutoff of 570 eV (around which the plane waves fade out), a 2×2 mesh of k-points shifted from Γ by 0.5 and 0.5 of a step, Gaussian smearing of 0.01 eV and a dipole correction. Each gas is one molecule in a box, at the same cutoff. Structures were converged on r²SCAN+rVV10's own forces, to 0.03 eV/Å unless a doubt says otherwise, by our optimiser, in which a learned potential only chooses the next point. Each energy is then a single point with a search for lower electronic states, magnetic ones included. The values in HSE06-D3(BJ), rev-vdW-DF2 and RPBE are such single points on r²SCAN+rVV10's structures, and not those methods' own minima or saddles. RPBE has no dispersion term, so can put a state that dispersion binds, as it does a large adsorbed molecule, far too high.", "search": "Paths were searched with the potential PET-MAD (PET-MAD-S 1.6, learned from r²SCAN without spin), with D3(BJ) added. From 1 choice of reacting atoms it relaxed 80 poses with the bonds half made, tried to climb from 2 of them to saddles, and drove the bonds from 10 other starts, and found 10 paths, repeats included. The lowest paths, if any, were then tried in DFT. A lower path, or another reaction altogether, may exist. Any barrier between the gas and the path's start wasn't searched for in DFT. Beside those counts, a second search from 22 new starts, with another learned potential, offered DFT one further path. Paths that begin after some other reaction were refused. The lowest product was also sought by a second search, from new starts. The searches for paths gave DFT none of this step. In a further try DFT led the etchant to the bond along 5 open lines, which PET-MAD had helped to choose. On a line, one of the etchant's atoms was held near points 0.2 Å apart while the rest relaxed roughly, and was then let go. Saddles were sought freely from the humps of any line that ended as asked. Of 5 starts, 4 gave the step's new bonds with no other change, and 1 took the etchant to another atom or bond. The path that is given came from that try.", "clusters": "A value “on a cluster” is the slab's in HSE06-D3(BJ), plus the named method's less HSE06-D3(BJ)'s on H11F2Si5, which is cut from each structure around the reacting atoms, with H on its 9 cut bonds. A gas is its own cluster. Those runs are the DFT code's, all-electron and scalar-relativistic, with the functionals in x2c-TZVPPall with added diffuse functions, and with no counterpoise correction. CCSD(T) is on restricted Hartree–Fock orbitals, with a frozen core and frozen natural orbitals, in x2c-TZVPPall, and MP2 adds the step to x2c-QZVPPall with diffuse functions, without extrapolating. Whatever the cluster leaves out, such as most of a molecule's binding by dispersion, stays the hybrid's. As a test of the cut, the change from r²SCAN+rVV10 to HSE06-D3(BJ) in the reaction energy differs by 0.02 eV between cluster and slab, or 2% of that value.", "zero_point_terms": "They are harmonic, from the vibrations of 9 atoms at and around the reacting bonds, with all the others held.", "warnings": "The optimiser's points go through the program's interface for dynamics, which can warn of a trajectory's energy whenever the search jumps to an unrelated structure. A real change of electronic state at a given structure shows against its single point, and is then listed as a doubt."}, "known_errors": ["For five abstractions of H from silanes and germane by H or Br atoms in the gas, whose measured activation energies are 0.03 to 0.22 eV, r²SCAN+rVV10 and HSE06-D3(BJ) gave no barrier, and CCSD(T) on r²SCAN+rVV10's paths was 67% too low, so all missed our mark. The highest step of one atom's removal didn't predict the measured activation energies of eight whole etches of Si and SiO₂, and missed our mark. Three of those, all by halogens or their atoms, had a stage for which no path to a stable product was found, and the other five were off by 0.8 eV on average (about 80%).", "In a random 44 steps with a whole barrier, a harder search from another seed moved that by a mean 0.04 eV (3%), and lowered no highest saddle by over 0.05 eV, but in two it found only a barrier 0.3 or 0.5 eV (5 or 48%) higher. Of eight with a partial or stray path, it lowered one by 1.05 eV (75% of those barriers' mean). Of 11 with no barrier, it gave a saddle in one. ", "Energies are electronic ones, extrapolated to no smearing, with no zero-point, thermal or entropy terms and no spin–orbit coupling. They hold for this slab and coverage, and the slab's size wasn't varied for this case."], "doubts": ["Semilocal DFT spreads an unpaired electron too widely, which usually lowers a radical's barriers, and can remove them."], "reacting_bonds": {"mechanism_searched": "The radical binds to the reacting Si atom, and the bond parts. An attack on the bond's other atom is another step.", "site_and_mechanism": "directly", "bonds_to_form": ["Si72–H76"], "bonds_to_break": ["Si72–Si46"]}, "outcome": "No barrier was found along this path. DFT followed it to the reacted state. It starts 0.05 eV below the reactants apart, with the gas's nearest atom 2.7 Å from one of the surface's. The etchant was led in along one line, and was let go 1.7 Å from the atom at which it was aimed. From any point to a later one the energy rose by no more than 0.02 eV. The step's largest rise is from the path's end to the products apart. A free etchant may well be drawn to another atom first.", "values": [{"quantity": "barrier from the path's start to its end", "definition": "No saddle was found, in r²SCAN+rVV10. The other methods didn't test that.", "eV": {"r²SCAN+rVV10": 0.0}}, {"quantity": "largest rise", "definition": "Each method's own largest rise from one state to a later one, between the reactants and the products, among the states that it calculated. In r²SCAN+rVV10 it's from the path's end to the products apart.", "eV": {"r²SCAN+rVV10": 0.2, "CCSD(T) on a cluster": 0.22, "HSE06-D3(BJ)": 0.29, "rev-vdW-DF2": 0.2, "RPBE": 0.0, "ωB97M-V on a cluster": 0.24}, "agreement": "The slab's 3 methods with dispersion span 0.09 eV, or 45% of r²SCAN+rVV10's value.", "zero_point_term_to_add_eV": {"r²SCAN+rVV10": -0.01}}, {"quantity": "reaction energy", "definition": "The energy of the products apart less that of the reactants apart. It's negative where the step releases energy. The surface after was relaxed from this path's end, and may not be in its lowest form.", "eV": {"r²SCAN+rVV10": -1.07, "CCSD(T) on a cluster": -1.06, "HSE06-D3(BJ)": -0.9, "rev-vdW-DF2": -1.14, "RPBE": -1.38, "ωB97M-V on a cluster": -1.01}, "agreement": "The slab's 3 methods with dispersion agree on the sign, and span 0.24 eV, or 22% of r²SCAN+rVV10's value. RPBE, without dispersion, has the same sign as r²SCAN+rVV10.", "zero_point_term_to_add_eV": {"r²SCAN+rVV10": 0.2}}, {"quantity": "reaction energy before anything leaves", "definition": "The energy of the path's end less that of the reactants apart.", "eV": {"r²SCAN+rVV10": -1.26, "CCSD(T) on a cluster": -1.28, "HSE06-D3(BJ)": -1.19, "rev-vdW-DF2": -1.33, "RPBE": -1.26, "ωB97M-V on a cluster": -1.25}, "agreement": "The slab's 3 methods with dispersion agree on the sign, and span 0.14 eV, or 11% of r²SCAN+rVV10's value. RPBE, without dispersion, has the same sign as r²SCAN+rVV10.", "zero_point_term_to_add_eV": {"r²SCAN+rVV10": 0.21}}, {"quantity": "desorption energy of what leaves", "definition": "The energy of the products apart less that of the path's end. It includes the surface's relaxation afterwards, and no barrier to it was searched for.", "eV": {"r²SCAN+rVV10": 0.2, "CCSD(T) on a cluster": 0.22, "HSE06-D3(BJ)": 0.29, "rev-vdW-DF2": 0.2, "RPBE": -0.12, "ωB97M-V on a cluster": 0.24}, "agreement": "The slab's 3 methods with dispersion agree on the sign, and span 0.09 eV, or 45% of r²SCAN+rVV10's value. RPBE, without dispersion, has the opposite sign to r²SCAN+rVV10.", "zero_point_term_to_add_eV": {"r²SCAN+rVV10": -0.01}}], "notes": ["A separate search over sites and conformers found no product of this equation alone that lies more than 0.05 eV below this path's."], "states": {"about": "All of these are r²SCAN+rVV10's, unless a key names another method. An atom's number is its place in the cell, and a bonded neighbour is any atom within about 1.3 times the sum of the covalent radii, which at a saddle can be a mere contact. Energies count from the surface before the step, with any arriving gas far away. Stiff vibrations are the harmonic ones above 1300 cm⁻¹, of the atoms around the reacting bonds alone. Bader's charges are left out where their basins were doubtful, and on a slab with covalent bonds between like atoms, where their signs can mislead. Löwdin's are on another scale, and are too positive by the electrons that their orbitals miss, as their mean shows. Atoms' moments are Hirshfeld's. A slab's gap and edges are those of the whole thin slab at its k-points, surface states and underside included, so they aren't the material's own. Those points omit Γ, so they can overstate even the slab's gap, and serve only to compare states. Where a molecule has no bound empty level, its LUMO is a state of its box. The dipole is the whole cell's, and is positive where its positive end is on top.", "in_order": [{"state": "the surface before the step", "is": "a minimum", "lengths_Å": {"Si72–Si46": 2.33}, "stiff_vibrations_per_cm": [2229], "bonded_neighbours_Å": {"Si46": "Si72 2.33, Si37 2.35, Si45 2.35, Si43 2.35", "Si72": "H73 1.48, F75 1.59, F74 1.59, Si46 2.33"}, "loewdin_charges_e": {"Si46": -0.06, "Si72": 1.37, "mean of all atoms": 0.04}, "gap_eV": {"r²SCAN+rVV10": 1.42, "HSE06-D3(BJ)": 1.85}, "band_edges_from_the_vacuum_eV": {"r²SCAN+rVV10": {"highest_filled": -5.29, "lowest_empty": -3.87}, "HSE06-D3(BJ)": {"highest_filled": -5.54, "lowest_empty": -3.7}}, "dipole_e_Å": -0.16}, {"state": "the arriving gas", "is": "an atom of H", "bonded_neighbours_Å": {"H76": "none"}, "loewdin_charges_e": {"H76": 0.0, "mean of all atoms": 0.0}, "moments_muB": {"molecule": 1.0, "H76": 1.0}}, {"state": "the path's start", "is": "no minimum, but the outer end of the line along which the etchant was led", "energy_eV": -0.05, "lengths_Å": {"Si72–H76": 3.28, "Si72–Si46": 2.33}}, {"state": "the path's end", "is": "a minimum", "energy_eV": -1.26, "lengths_Å": {"Si72–H76": 1.47, "Si72–Si46": 3.56}, "stiff_vibrations_per_cm": [2276, 2290], "bonded_neighbours_Å": {"Si46": "Si45 2.33, Si37 2.33, Si43 2.33", "Si72": "H76 1.47, H73 1.47, F74 1.58, F75 1.59", "H76": "Si72 1.47"}, "loewdin_charges_e": {"Si46": 0.02, "Si72": 1.48, "H76": -0.14, "mean of all atoms": 0.04}, "moments_muB": {"cell": 1.0, "Si46": 0.54}, "gap_eV": {"r²SCAN+rVV10": 1.05, "HSE06-D3(BJ)": 1.43}, "dipole_e_Å": -0.19}, {"state": "the surface after the step", "is": "a minimum", "bonded_neighbours_Å": {"Si46": "Si37 2.33, Si45 2.33, Si43 2.33"}, "loewdin_charges_e": {"Si46": 0.03, "mean of all atoms": 0.04}, "moments_muB": {"cell": 1.0, "Si46": 0.6}, "gap_eV": {"r²SCAN+rVV10": 1.11, "HSE06-D3(BJ)": 1.5}, "band_edges_from_the_vacuum_eV": {"r²SCAN+rVV10": {"highest_filled": -5.05, "lowest_empty": -3.94}, "HSE06-D3(BJ)": {"highest_filled": -5.28, "lowest_empty": -3.78}}, "dipole_e_Å": 0.0}, {"state": "the leaving gas", "is": "a molecule of SiH₂F₂", "lengths_Å": {"Si72–H76": 1.47}, "stiff_vibrations_per_cm": [2280, 2289], "bonded_neighbours_Å": {"Si72": "H73 1.47, H76 1.47, F75 1.58, F74 1.58", "H76": "Si72 1.47"}, "loewdin_charges_e": {"Si72": 1.53, "H76": -0.12, "mean of all atoms": 0.06}, "homo_lumo_gap_eV": {"r²SCAN+rVV10": 8.47, "HSE06-D3(BJ)": 9.06}}]}, "structures": {"about": "Positions in Å of the reacting groups and the atoms that hold them, with the vacuum along +z. The minima and saddles are r²SCAN+rVV10's. The slab is periodic in its plane, so two bonded atoms may be printed a cell apart.", "the path's start": "Si37 5.77 5.55 13.76; Si43 1.91 5.55 13.77; Si45 3.84 2.21 13.76; Si46 3.85 4.44 14.51; Si72 3.85 4.44 16.84; H73 4.98 3.75 17.50; F74 3.83 5.94 17.37; F75 2.51 3.75 17.37; H76 6.35 5.93 18.32", "the path's end": "Si37 5.78 5.55 13.77; Si43 1.91 5.55 13.78; Si45 3.84 2.21 13.77; Si46 3.85 4.43 14.44; Si72 3.65 5.24 17.90; H73 4.72 4.23 17.88; F74 3.53 5.80 19.38; F75 2.26 4.55 17.56; H76 3.86 6.38 16.99"}, "run_times": ["relaxations with the learned potential PET-MAD and D3(BJ) (75 atoms): 53 s on 8 vCPUs (AMD EPYC).", "r²SCAN+rVV10 relaxation, with the learned potential PET-MAD choosing the steps, 11 runs (71 to 76 atoms): 39 to 422 s each on 16 vCPUs (AMD EPYC, Intel Xeon).", "r²SCAN+rVV10 single point, with a search for lower electronic states, 13 runs (71 to 76 atoms): 47 to 292 s each on 16 vCPUs (AMD EPYC, Intel Xeon, Intel Xeon Platinum 8488C).", "search for the step's paths with the learned potential PET-MAD and D3(BJ), 2 runs (76 atoms): 248 to 259 s each on 16 vCPUs (Intel Xeon).", "starts for a second search with the learned potential PET-MAD and D3(BJ), 2 runs (76 atoms): 67 to 98 s each on 8 vCPUs (Intel Xeon).", "searches for saddles and their ends with a learned potential, and not DFT, 2 runs (76 atoms): 44 to 50 s each on one shared H100.", "single points on a second search's paths with the learned potential PET-MAD and D3(BJ), 2 runs (76 atoms): 18 to 34 s each on 4 vCPUs (AMD EPYC, Intel Xeon).", "r²SCAN+rVV10 relaxation of a molecule in the DFT code, with the learned potential PET-MAD choosing the steps, 4 runs (1 to 5 atoms): 27 to 73 s each on 8 vCPUs (AMD EPYC, Intel Xeon).", "r²SCAN+rVV10 single point of a molecule in the DFT code, with a search for lower electronic states, 4 runs (1 to 5 atoms): 31 to 68 s each on 8 vCPUs (AMD EPYC, Intel Xeon).", "r²SCAN+rVV10 search for saddles and their ends in the DFT code, with the learned potential PET-MAD choosing the steps, 2 runs (76 atoms): 1,952 to 2,616 s each on 16 vCPUs (AMD EPYC).", "search for the lowest product with the learned potential PET-MAD and D3(BJ), 2 runs (76 atoms): 48 to 203 s each on 16 vCPUs (AMD EPYC).", "first guesses at the step's saddles with the learned potential PET-MAD and D3(BJ) (76 atoms): 124 s on 16 vCPUs (AMD EPYC).", "relaxations with a learned potential, and not DFT (71 atoms): 4 s on one shared H100.", "checks of the proposed structures with the learned potential PET-MAD and D3(BJ) (76 atoms): 20 s on 8 vCPUs (Intel Xeon).", "rev-vdW-DF2 single point of a molecule in the DFT code, with a search for lower electronic states, 2 runs (1 to 5 atoms): 14 to 17 s each on 8 vCPUs (AMD EPYC).", "RPBE single point of a molecule in the DFT code, with a search for lower electronic states, 2 runs (1 to 5 atoms): 8 to 9 s each on 8 vCPUs (AMD EPYC).", "HSE06-D3(BJ) single point of a molecule in the DFT code, with a search for lower electronic states, 2 runs (1 to 5 atoms): 10 to 15 s each on 8 vCPUs (AMD EPYC).", "rev-vdW-DF2 single point, with a search for lower electronic states, 5 runs (71 to 76 atoms): 41 to 222 s each on 16 vCPUs (AMD EPYC, Intel Xeon 6975P-C).", "RPBE single point, with a search for lower electronic states, 5 runs (71 to 76 atoms): 41 to 210 s each on 16 vCPUs (AMD EPYC, Intel Xeon).", "HSE06-D3(BJ) single point, with a search for lower electronic states, 3 runs (71 to 76 atoms): 13 to 14 s each on one H200.", "r²SCAN+rVV10 force constants by finite differences in the DFT code, 8 runs (71 to 76 atoms): 299 to 2,009 s each on 16 vCPUs (AMD EPYC, Intel Xeon).", "r²SCAN+rVV10 force constants by finite differences in the DFT code, 2 runs (1 to 5 atoms): 32 to 75 s each on 8 vCPUs (AMD EPYC).", "ωB97M-V single point, with a search for lower electronic states (76 atoms): 54 s on one H200.", "HSE06-D3(BJ) single point, with a search for lower electronic states, 2 runs (76 atoms): 325 to 474 s each on 16 vCPUs (AMD EPYC, Intel Xeon).", "a run of the DFT code that needed more memory (76 atoms): 20,504 s on 16 vCPUs (Intel Xeon).", "ωB97M-V single point, with a search for lower electronic states (76 atoms): 10,500 s on 32 vCPUs (AMD EPYC 9755).", "search for open lines to the bond with the learned potential PET-MAD and D3(BJ) (76 atoms): 308 s on 16 vCPUs (AMD EPYC).", "r²SCAN+rVV10 search for a direct attack in the DFT code, with the learned potential PET-MAD choosing the steps, 5 runs (76 atoms): 707 to 5,902 s each on 16 vCPUs (AMD EPYC, Intel Xeon).", "rev-vdW-DF2 single points on 3 structures in the DFT code, with a search for lower electronic states (76 atoms): 504 s on 16 vCPUs (Intel Xeon).", "RPBE single points on 3 structures in the DFT code, with a search for lower electronic states (76 atoms): 173 s on 16 vCPUs (AMD EPYC).", "HSE06-D3(BJ) single points on 3 structures in the DFT code, with a search for lower electronic states (76 atoms): 44 s on one H100.", "single points of a molecule or a capped cluster in HSE06-D3(BJ), ωB97M-V, r²SCAN+rVV10, in a triple-zeta basis, in the DFT code, 6 runs (1 to 18 atoms): 4 to 34 s each on 8 vCPUs (AMD EPYC, AMD EPYC 9755, Intel Xeon).", "CCSD(T) of a molecule or a capped cluster in a triple-zeta basis, with MP2 in a quadruple-zeta one, in the DFT code, 3 runs (17 to 18 atoms): 125 to 182 s each on 16 vCPUs (AMD EPYC, Intel Xeon).", "CCSD(T) of a molecule or a capped cluster in a triple-zeta basis, with MP2 in a quadruple-zeta one, in the DFT code, 3 runs (1 to 13 atoms): 3 to 522 s each on 8 vCPUs (AMD EPYC, AMD EPYC 9755, Intel Xeon)."]}